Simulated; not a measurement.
{"formula": "TiO2", "space_group": "Pbca", "property": "infrared spectrum", "method": {"name": "r²SCAN, from the harmonic vibrations at Γ and the Born charges", "program": "dft", "known_error": "In our tests of r²SCAN on 200 measured infrared and Raman lines of 41 crystals, half of the frequencies were within 1.6% and nine in ten within 7%, soft ones worst, but no intensity was compared with a measurement."}, "notes": ["By symmetry, the optical modes are 9Ag + 9B1g + 9B2g + 9B3g, seen in Raman spectra alone; 8B1u + 8B2u + 8B3u, seen in infrared spectra alone; and 9Au, seen in neither.", "The lines are at their harmonic, transverse frequencies. Stability away from Γ wasn't calculated. Only some are described one by one, mostly the strongest. Intensities are areas, averaged over directions and for a mole of the formula as it's written. A relative one has the largest as 100, and is null where symmetry forbids the line. Brackets give the direction of the field that is absorbed. Only the main shares of the kinetic energy are given. A line with no motion named may still stretch bonds.", "The remaining notes are on the crystal's structure and ground state.", "The gap in r²SCAN is typically 20 to 30% too narrow, by our tests."], "caution": "Some of these results are doubtful; see the notes after them.", "values": {"infrared_active_lines": 24, "strongest_line_cm-1": 217, "its_intensity_km_per_mol": 1589, "total_intensity_km_per_mol": 6792, "highest_polar_longitudinal_frequency_cm-1": 872, "lines": [{"frequency_cm-1": 124, "symmetry": "Au", "relative_intensity": null, "raman_active": false, "kinetic_energy": "Ti 82%, O 18%"}, {"frequency_cm-1": 191, "symmetry": "B2u (∥ b)", "relative_intensity": 15, "raman_active": false, "kinetic_energy": "Ti 61%, O 39%"}, {"frequency_cm-1": 200, "symmetry": "B3u (∥ a)", "relative_intensity": 60, "raman_active": false, "kinetic_energy": "Ti 59%, O 41%", "motion": "stretches Ti–O"}, {"frequency_cm-1": 217, "symmetry": "B2u (∥ b)", "relative_intensity": 100, "raman_active": false, "kinetic_energy": "O 63%, Ti 37%"}, {"frequency_cm-1": 241, "symmetry": "B1u (∥ c)", "relative_intensity": 82, "raman_active": false, "kinetic_energy": "O 66%, Ti 34%", "motion": "stretches Ti–O"}, {"frequency_cm-1": 408, "symmetry": "B2u (∥ b)", "relative_intensity": 23, "raman_active": false, "kinetic_energy": "O 90%"}, {"frequency_cm-1": 411, "symmetry": "B1u (∥ c)", "relative_intensity": 22, "raman_active": false, "kinetic_energy": "O 59%, Ti 41%"}, {"frequency_cm-1": 531, "symmetry": "B3u (∥ a)", "relative_intensity": 24, "raman_active": false, "kinetic_energy": "O 94%", "motion": "stretches Ti–O"}, {"frequency_cm-1": 595, "symmetry": "B1u (∥ c)", "relative_intensity": 18, "raman_active": false, "kinetic_energy": "O 79%, Ti 21%", "motion": "stretches Ti–O"}, {"frequency_cm-1": 861, "symmetry": "B3u (∥ a)", "relative_intensity": 1, "raman_active": false, "kinetic_energy": "O 81%, Ti 19%", "motion": "stretches Ti–O"}], "all_absorbing_lines_cm-1": [155, 168, 191, 200, 217, 225, 241, 293, 325, 330, 351, 380, 382, 408, 411, 460, 488, 490, 525, 531, 595, 666, 833, 861], "their_relative_intensities": [0, 4, 15, 60, 100, 10, 82, 1, 14, 12, 0, 2, 6, 23, 22, 5, 6, 6, 11, 24, 18, 0, 1, 1]}, "structure": {"cell": {"a": 5.136, "b": 9.188, "c": 5.453}, "sites": [["Ti", "8c", 0.1382, 0.129, 0.0945], ["O", "8c", 0.0354, 0.7303, 0.11], ["O", "8c", 0.1829, 0.5102, 0.3509]], "relaxed_in": "r²SCAN", "starting_structure": "a measured one from the Crystallography Open Database"}, "ground_state": {"method": "r²SCAN", "program": "dft", "energy_above_hull_meV_per_atom": 0, "magnetic_order": "none"}, "notes_on_the_results": {"notes": ["The second strongest line, at 241 cm⁻¹, is 82% as strong as the strongest, so a small error could make them change places.", "The Born charges, as means over directions and each element's atoms, are 6.16 for Ti and −3.08 for O."]}, "run_times": {"this_property": ["r²SCAN DFPT Γ-point phonons, permittivity and Born charges with their ground state (24 atoms, 72 k-points, 192-point k-mesh for the field's response in a reduced basis): 7.7 min on 16 vCPUs (AMD EPYC)."]}}